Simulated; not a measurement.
{"formula": "SrRh2B2N", "space_group": "I4/mmm", "property": "electric field gradients and quadrupole couplings", "method": {"name": "r²SCAN", "program": "dft", "known_error": "In our tests on 74 crystals, 83 quadrupole couplings of various elements lay typically 10% from the measured ones, and within 25% four times in five, though small ones can be far off."}, "notes": ["The gradients are for atoms at rest. Vzz is the tensor's principal value of largest size. A coupling is the size of eQVzz/h, for the isotope's tabulated quadrupole moment Q (Stone, IAEA, INDC(NDS)-0833, 2021)."], "caution": "Some of these results are doubtful; see the notes after them.", "values": {"sites": {"Sr": {"Vzz_1e21_V_per_m2": -2.25, "asymmetry": 0.0, "isotope": "87Sr", "quadrupole_coupling_size_MHz": 16.6, "highest_NQR_line_MHz": 2.76}, "Rh": {"Vzz_1e21_V_per_m2": 11.5, "asymmetry": 0.0}, "B": {"Vzz_1e21_V_per_m2": -1.25, "asymmetry": 0.0, "Vzz_axis": "along c (towards a neighbouring N)", "isotope": "11B", "quadrupole_coupling_size_MHz": 1.23, "highest_NQR_line_MHz": 0.615}, "N": {"Vzz_1e21_V_per_m2": 0.83, "asymmetry": 0.0, "isotope": "14N", "quadrupole_coupling_size_MHz": 0.408, "highest_NQR_line_MHz": 0.306}}}, "structure": {"cell": {"a": 3.851, "c": 10.154}, "sites": [["Sr", "2a", 0, 0, 0], ["Rh", "4d", 0, 0.5, 0.25], ["B", "4e", 0, 0, 0.3588], ["N", "2b", 0, 0, 0.5]], "relaxed_in": "r²SCAN", "starting_structure": "a calculated one, made by putting other elements into a structure from the Materials Project or the Crystallography Open Database and relaxing it with the learned potential PET-OMat"}, "ground_state": {"method": "r²SCAN", "program": "dft", "energy_above_hull_meV_per_atom": 0, "magnetic_order": "none"}, "notes_on_the_results": {"notes": ["By Löwdin's projections, B's p orbital along the axis of Vzz holds 0.84 electrons, and the two across it 0.76 each on average. These counts move charge from anions to cations, so they compare only between sites with like neighbours, and to about 0.03 electron. In our tests an imbalance of under 0.2 electron followed the gradient poorly.", "At Sr, Rh and N, a coarser mesh of k-points may change the gradient by up to a quarter, or by 0.04 × 10²¹ V/m² where it is small."]}, "run_times": {"this_property": ["r²SCAN single point with electric field gradients (6 atoms, 5,400 k-points): 8 s on 16 vCPUs (AMD EPYC).", "r²SCAN single point with electric field gradients (6 atoms, 3,087 k-points): 22 s on 4 vCPUs (Intel Xeon).", "r²SCAN single point (6 atoms, 1,125 k-points): 10 s on 4 vCPUs (AMD EPYC).", "Together these used 4.3 vCPU-minutes."]}}